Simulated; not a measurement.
{"formula": "Ni3Cr2Ti(PO4)6", "space_group": "R3", "property": "band gap", "method": {"name": "HSE06, without phonons or spin–orbit coupling", "program": "dft", "known_error": "In our tests on 44 magnetic insulators of 3d metals, HSE06 missed the measured gap, mostly an edge of absorption, by 0.7 eV on average, and was usually too wide."}, "notes": ["HSE06's band edges were sought on its k-mesh, at points where the ground state's bands lie at or near their edges, and where its own levels pointed to a narrower gap. So a place that symmetry doesn't fix is usually taken from those bands, and is only rough.", "HSE06 can hold up moments and open a false gap in a compound that is really a metal, as many with one d electron or a mixed valence are.", "Coordinates of k are in the reciprocal axes of the conventional cell.", "The remaining notes are on the crystal's structure and ground state.", "r²SCAN+U can choose the wrong magnetic order, or give one to a crystal that really has none."], "caution": "The crystal's structure or ground state is in some doubt; see the notes after the results.", "structure": {"cell": {"a": 8.531, "c": 19.931}, "sites": [["Ni", "3a", 0, 0, 0], ["Ni", "3a", 0, 0, 0.2168], ["Ni", "3a", 0, 0, 0.501], ["Cr", "3a", 0, 0, 0.36], ["Cr", "3a", 0, 0, 0.8578], ["Ti", "3a", 0, 0, 0.7112], ["P", "9b", 0.0006, 0.7019, 0.1078], ["P", "9b", 0.0345, 0.3652, 0.2728], ["O", "9b", 0.0094, 0.8365, 0.7852], ["O", "9b", 0.0023, 0.1753, 0.2909], ["O", "9b", 0.0073, 0.8008, 0.1715], ["O", "9b", 0.0176, 0.1991, 0.6673], ["O", "9b", 0.1516, 0.4467, 0.2117], ["O", "9b", 0.1401, 0.6807, 0.7127], ["O", "9b", 0.1608, 0.6668, 0.0959], ["O", "9b", 0.1686, 0.4838, 0.5929]], "relaxed_in": "r²SCAN+U (U = 2.4 eV on Ni, 1 eV on Cr and 1.4 eV on Ti)", "starting_structure": "a calculated one from the Materials Project"}, "values": {"band_gap_eV": 0.07, "gap_type": "direct", "valence_top_at": "near k = (0.29, 0.35, 0.25)", "conduction_bottom_at": "near k = (0.29, 0.35, 0.25)", "least_direct_gap_eV": 0.07, "sizes_of_the_largest_moments_within_atomic_spheres_μB": {"Cr": 2.52, "Ni": 1.86, "O": 0.2}}, "ground_state": {"method": "r²SCAN+U", "program": "dft", "energy_above_hull_meV_per_atom": 120, "band_gap_eV": 0.0, "magnetic_order": "ferrimagnetic", "kind_of_order_is_decided_in_this_method": false}, "notes_on_the_results": {"notes": ["Both edges belong to the majority spin.", "The remaining notes are on the crystal's structure and ground state.", "The magnetic order is undecided, since the lowest states are too close to rank with confidence.", "The ground state's Fermi level lies about 0.2 eV below a gap of about 2.2 eV, with 2 holes between them for every 36 atoms.", "The crystal comes out as a metal with its U, which suits insulators: a U favours moments, and an order of charges or orbitals that would open a gap can be missed."]}, "run_times": {"this_property": ["HSE06 single point with band energies, 5 runs (36 atoms, 50 k-points, spin-polarised): from 3.7 min to 8.7 min (both of those: bands at 5 k-points) on 32 vCPUs (Intel Xeon), summing to 36 min.", "PBEsol+U single point, 2 runs (36 atoms, 9 k-points, spin-polarised): 28 to 34 s each on 4 vCPUs (Intel Xeon).", "PBEsol+U search for the lowest filling of the orbitals (36 atoms, 9 k-points, spin-polarised, light settings): 82 s on 4 vCPUs (Intel Xeon).", "Together these used 19 vCPU-hours."]}}